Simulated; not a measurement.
{"material": "amorphous Ba₀.₇Ta₀.₃O₁.₄₅ on Si₃Ge", "family": "amorphous insulators on silicon, germanium and other cubic channels", "design": {"channel": "Si3Ge", "host": "Ba", "guest": "Ta", "share": 0.3, "nitrogen": 0}, "what": "one cell of amorphous Ba₀.₇Ta₀.₃O₁.₄₅", "formula": "Ba28Ta12O58", "method": "Quenched from the melt with the learned potential PET-MAD, which also gave the vibrations, and relaxed with its cell in r²SCAN (our DFT code). The gap with vibrations is from one snapshot, so its difference from the gap at rest is noisy. A gap is at Γ. It passes over one filled level for every 20 anions, and up to as many empty ones that are spread over fewer than ten atoms. Our DFT code is version 0.2.0, and VASP is version 6.6.1, in our patched build r10. PET-MAD gives forces in two ways, as the gradient of its energy and by a quicker direct prediction, which needn't agree with it. This cell was quenched with the gradient, and the glasses in the method's own check against measurements with the direct forces. The optical permittivity is from r²SCAN in VASP.", "check_against_measurements": {"summary": "This method failed its check, against internal photoemission from one group on 12 channels and photoemission from seven groups on silicon. Between channels, a change in the insulator's conduction edge over the channel's valence edge was 0.68 eV off (root mean square), where 0.5 was allowed and predicting no change gives 0.70. A change of insulator was 0.69 eV off for electrons, against 0.64, and 0.87 for holes, against 0.92. Without silica, both were about twice as far off as predicting no change. Against internal photoemission, the conduction edges of insulators other than silica lay 0.5 eV too low on silicon, on average, and 0.5 eV too high on germanium. Barriers for holes were 0.7 eV too high on average, and Al₂O₃'s and HfO₂'s on silicon 0.9 to 2.3 eV too high. Nine of the alloy channels weren't compared, SiGe among them. The channel's gap, which the barrier for electrons subtracts, is unchecked, as are the density, the permittivity and the bonds.", "properties": {}}, "caveats": ["By our own rule, a cell is partly crystallised if its cations' strongest Bragg peak is over half a perfect crystal's. Glassy ones have 0.15 to 0.4 of it, and some lie between.", "The hybrid's gaps of these glasses can miss those of real films by about 2 eV either way. Silica's is 9.9 eV against a measured 8.9 (Afanas'ev and Stesmans, 2000)."], "quench_ps": 14.1, "partly_crystallised": false, "density_g_cm3": 5.517, "optical_permittivity_zz": 3.211, "gap_ev": {"r2scan": 3.171, "hse06": 4.084, "dielectric_dependent_pbe0": 5.316, "dielectric_dependent_pbe0_with_vibrations": 5.159}, "cations": {"Ba": {"anions_around": 5.75, "median_bond_angstrom": 2.704}, "Ta": {"anions_around": 4.5, "median_bond_angstrom": 1.87}}, "largest_force_left_ev_angstrom": 0.043, "structure_from_learned_potential": {"lattice_angstrom": [[12.832, 0.0, 0.0], [0.0, 12.832, 0.0], [0.0, 0.0, 12.832]], "sites_fractional": [["O", 0.5661, 0.3912, 0.9845], ["Ba", 0.3714, 0.2722, 0.0011], ["Ba", 0.2237, 0.6463, 0.0682], ["O", 0.1323, 0.2528, 0.4994], ["Ba", 0.1525, 0.8956, 0.2585], ["Ba", 0.0403, 0.8047, 0.7501], ["O", 0.0129, 0.4276, 0.9791], ["O", 0.2345, 0.8075, 0.7384], ["Ta", 0.9547, 0.8855, 0.9927], ["O", 0.3594, 0.6625, 0.6274], ["O", 0.7536, 0.4228, 0.4037], ["O", 0.8268, 0.647, 0.7512], ["O", 0.3531, 0.1027, 0.8918], ["O", 0.5189, 0.8381, 0.9294], ["Ta", 0.7195, 0.5517, 0.7393], ["Ba", 0.9385, 0.3456, 0.3714], ["O", 0.4019, 0.5988, 0.1376], ["O", 0.6746, 0.852, 0.6318], ["O", 0.6874, 0.0651, 0.1755], ["Ba", 0.8409, 0.8417, 0.4774], ["Ta", 0.4518, 0.1922, 0.2531], ["Ba", 0.9287, 0.576, 0.5761], ["O", 0.0202, 0.868, 0.5701], ["O", 0.3062, 0.5099, 0.7738], ["O", 0.5506, 0.0891, 0.3352], ["Ta", 0.2748, 0.6585, 0.7493], ["O", 0.7404, 0.4816, 0.6181], ["O", 0.5341, 0.3172, 0.7805], ["O", 0.7653, 0.2789, 0.7672], ["Ba", 0.8398, 0.1133, 0.881], ["O", 0.3661, 0.3021, 0.549], ["Ba", 0.01, 0.0703, 0.5277], ["O", 0.8154, 0.9254, 0.9849], ["Ba", 0.3348, 0.8815, 0.9229], ["O", 0.0562, 0.0664, 0.3388], ["O", 0.002, 0.9084, 0.1249], ["O", 0.1477, 0.6603, 0.2531], ["Ba", 0.8915, 0.0628, 0.2187], ["Ba", 0.5858, 0.0117, 0.0115], ["O", 0.975, 0.1968, 0.7425], ["Ta", 0.0348, 0.3053, 0.0522], ["Ba", 0.6888, 0.8047, 0.8534], ["Ba", 0.1622, 0.1145, 0.8414], ["O", 0.1311, 0.6228, 0.7157], ["Ba", 0.4464, 0.4733, 0.2751], ["Ta", 0.2449, 0.2374, 0.5902], ["O", 0.8712, 0.2607, 0.5485], ["Ba", 0.6964, 0.2654, 0.1527], ["O", 0.3546, 0.2986, 0.2101], ["O", 0.7249, 0.4623, 0.8579], ["Ba", 0.4535, 0.1419, 0.735], ["Ta", 0.6311, 0.9685, 0.2813], ["O", 0.2765, 0.8285, 0.1098], ["O", 0.5463, 0.5405, 0.4753], ["O", 0.7567, 0.6556, 0.4678], ["O", 0.9827, 0.7685, 0.3522], ["Ba", 0.4182, 0.7801, 0.236], ["Ba", 0.8732, 0.5781, 0.9785], ["O", 0.2749, 0.0973, 0.6078], ["Ta", 0.8865, 0.2959, 0.6861], ["O", 0.811, 0.2219, 0.3032], ["O", 0.705, 0.6718, 0.0043], ["Ta", 0.0104, 0.6424, 0.2906], ["O", 0.9237, 0.2125, 0.0404], ["Ba", 0.4469, 0.464, 0.6471], ["O", 0.4857, 0.1556, 0.1183], ["Ba", 0.5312, 0.7388, 0.545], ["Ba", 0.5118, 0.6179, 0.9698], ["Ta", 0.6405, 0.332, 0.8761], ["Ba", 0.4068, 0.999, 0.4597], ["Ba", 0.1854, 0.7577, 0.512], ["Ba", 0.7383, 0.7333, 0.1826], ["O", 0.9749, 0.7502, 0.9472], ["O", 0.5484, 0.2971, 0.2979], ["O", 0.5928, 0.6197, 0.7357], ["O", 0.5666, 0.0622, 0.5872], ["Ba", 0.6828, 0.2276, 0.4463], ["O", 0.0023, 0.5422, 0.3961], ["O", 0.6397, 0.5805, 0.2794], ["Ba", 0.1795, 0.2152, 0.3036], ["O", 0.6789, 0.0206, 0.7862], ["O", 0.2192, 0.2763, 0.727], ["O", 0.3036, 0.8418, 0.3978], ["O", 0.671, 0.2086, 0.9461], ["Ba", 0.1271, 0.4345, 0.8037], ["O", 0.9538, 0.4235, 0.6977], ["O", 0.3185, 0.6825, 0.8895], ["O", 0.0202, 0.9692, 0.8927], ["O", 0.5601, 0.8796, 0.3871], ["Ta", 0.6813, 0.9955, 0.6437], ["O", 0.3429, 0.1121, 0.3149], ["O", 0.7669, 0.9241, 0.3139], ["Ta", 0.6794, 0.5447, 0.4135], ["O", 0.0528, 0.3299, 0.1925], ["O", 0.9187, 0.62, 0.1796], ["O", 0.8007, 0.035, 0.574], ["O", 0.1566, 0.2526, 0.9905], ["O", 0.582, 0.8826, 0.174]]}, "structure_after_r2scan": {"lattice_angstrom": [[12.303, -0.035, -0.052], [-0.035, 13.363, 0.518], [-0.052, 0.518, 12.734]], "sites_fractional": [["O", 0.5771, 0.3779, 0.9819], ["Ba", 0.3699, 0.2813, 0.9834], ["Ba", 0.2275, 0.6682, 0.0666], ["O", 0.1017, 0.2606, 0.4933], ["Ba", 0.1986, 0.9416, 0.2524], ["Ba", 0.031, 0.7916, 0.7556], ["O", 0.9669, 0.4212, 0.9677], ["O", 0.2417, 0.793, 0.7261], ["Ta", 0.0027, 0.8841, 0.9971], ["O", 0.3594, 0.6436, 0.6324], ["O", 0.781, 0.4582, 0.4429], ["O", 0.8435, 0.6587, 0.777], ["O", 0.3494, 0.1103, 0.9097], ["O", 0.517, 0.9282, 0.8891], ["Ta", 0.717, 0.5893, 0.7481], ["Ba", 0.925, 0.343, 0.3633], ["O", 0.3958, 0.5862, 0.1432], ["O", 0.6862, 0.8404, 0.6443], ["O", 0.6759, 0.0391, 0.1743], ["Ba", 0.8425, 0.8293, 0.4834], ["Ta", 0.4441, 0.19, 0.2469], ["Ba", 0.9231, 0.5582, 0.5505], ["O", 0.0229, 0.8743, 0.5772], ["O", 0.3117, 0.5074, 0.8047], ["O", 0.5421, 0.0811, 0.3276], ["Ta", 0.2823, 0.6491, 0.7601], ["O", 0.712, 0.5705, 0.6068], ["O", 0.5174, 0.3193, 0.7783], ["O", 0.7614, 0.29, 0.7574], ["Ba", 0.8275, 0.0985, 0.8789], ["O", 0.3403, 0.3099, 0.4879], ["Ba", 0.0087, 0.0666, 0.5294], ["O", 0.8593, 0.9107, 0.9607], ["Ba", 0.3185, 0.8817, 0.8869], ["O", 0.0672, 0.0665, 0.3373], ["O", 0.0308, 0.9262, 0.1284], ["O", 0.1748, 0.6813, 0.2687], ["Ba", 0.8984, 0.0595, 0.2202], ["Ba", 0.4863, 0.9831, 0.0679], ["O", 0.9713, 0.1845, 0.7421], ["Ta", 0.01, 0.3018, 0.0377], ["Ba", 0.6828, 0.8292, 0.8588], ["Ba", 0.1705, 0.1301, 0.8259], ["O", 0.1307, 0.6189, 0.7386], ["Ba", 0.4336, 0.4511, 0.2883], ["Ta", 0.2308, 0.251, 0.57], ["O", 0.856, 0.2483, 0.5437], ["Ba", 0.6899, 0.2381, 0.1308], ["O", 0.3444, 0.2947, 0.1999], ["O", 0.7105, 0.4688, 0.8344], ["Ba", 0.5161, 0.1038, 0.7874], ["Ta", 0.6379, 0.9613, 0.3018], ["O", 0.3186, 0.8417, 0.1038], ["O", 0.5251, 0.5297, 0.4735], ["O", 0.7097, 0.6828, 0.4184], ["O", 0.9921, 0.7114, 0.4142], ["Ba", 0.3985, 0.7403, 0.2637], ["Ba", 0.8809, 0.6002, 0.9941], ["O", 0.249, 0.1147, 0.6065], ["Ta", 0.8867, 0.2851, 0.6754], ["O", 0.8031, 0.2127, 0.297], ["O", 0.6997, 0.6769, 0.0158], ["Ta", 0.0353, 0.6374, 0.3049], ["O", 0.9044, 0.2013, 0.035], ["Ba", 0.4117, 0.4465, 0.6421], ["O", 0.4865, 0.1678, 0.113], ["Ba", 0.5415, 0.7322, 0.5604], ["Ba", 0.5195, 0.5816, 0.981], ["Ta", 0.638, 0.3319, 0.8605], ["Ba", 0.3982, 0.0114, 0.474], ["Ba", 0.1852, 0.7675, 0.522], ["Ba", 0.732, 0.7284, 0.2026], ["O", 0.0307, 0.7493, 0.9799], ["O", 0.5438, 0.2851, 0.2961], ["O", 0.5944, 0.6606, 0.7722], ["O", 0.5563, 0.0677, 0.5922], ["Ba", 0.6718, 0.2072, 0.4437], ["O", 0.0367, 0.5128, 0.3771], ["O", 0.6334, 0.548, 0.2769], ["Ba", 0.1725, 0.229, 0.3017], ["O", 0.7119, 0.0148, 0.7423], ["O", 0.2305, 0.3123, 0.6961], ["O", 0.3205, 0.8517, 0.4072], ["O", 0.6565, 0.2003, 0.921], ["Ba", 0.1177, 0.4325, 0.8058], ["O", 0.9619, 0.4058, 0.6701], ["O", 0.3406, 0.6871, 0.8917], ["O", 0.0854, 0.953, 0.8924], ["O", 0.6113, 0.9229, 0.4572], ["Ta", 0.6778, 0.9803, 0.6043], ["O", 0.3267, 0.1027, 0.2976], ["O", 0.781, 0.9093, 0.3095], ["Ta", 0.666, 0.5491, 0.4178], ["O", 0.0353, 0.3219, 0.1768], ["O", 0.9343, 0.6427, 0.1944], ["O", 0.7959, 0.0264, 0.526], ["O", 0.1373, 0.2705, 0.9671], ["O", 0.5629, 0.861, 0.2388]]}, "run_times": ["r²SCAN and HSE06 on the channel's crystal in our DFT code (8 atoms): 120 s on 16 vCPUs (Intel Xeon).", "melt and quench of the insulator on the channel with PET-MAD, 10 runs (202 atoms): 482 to 1,589 s each on 16 vCPUs (AMD EPYC, Intel Xeon).", "r²SCAN relaxation of the stack in our DFT code, 10 runs (202 atoms): 162 to 813 s each on 16 vCPUs (AMD EPYC, Intel Xeon).", "melt, quench and vibrations of the glass with PET-MAD, on its energy's gradient, 6 runs (98 atoms): 1,800 to 1,839 s each on 4 vCPUs (Intel Xeon).", "r²SCAN relaxation of the glass in our DFT code, 6 runs (98 atoms): 556 to 1,153 s each on 16 vCPUs (AMD EPYC, Intel Xeon).", "levels of the glass in our DFT code, once with HSE06 and twice with dielectric-dependent PBE0, 6 runs (98 atoms): 364 to 1,036 s each on 16 vCPUs (AMD EPYC, Intel Xeon)."]}